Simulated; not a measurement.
{"formula": "Au2O(SeO3)2", "space_group": "Pba2", "property": "orbital make-up of the electronic states", "method": {"name": "r²SCAN+rVV10, with Löwdin's projections of the states", "program": "our DFT code", "known_error": "In our tests on 61 crystals, our DFT code and VASP agreed within 0.05 eV on a centre and 1 point on a share nine times in ten, but another choice of orbitals often changes a share by 10 to 60% of itself, and typically moves a centre by 0.1 eV, or by 0.3 for an early metal's d and 0.7 for a metal's p."}, "notes": ["Our DFT code projects the states on free atoms' orbitals, made orthogonal by Löwdin's method, and our own script averages over energy, so counts and shares are approximate.", "A shell's centre is the mean energy of the middle 80% of its filled states, over all its element's atoms, and its marks are the means around their 10% and 90% points. Its count includes its share of the bonds, so a formally empty shell has one too.", "What a shell has below the lowest energy that is counted, as in the 2s bands of N, O and F, is left out, so its count can be short.", "Energies are from the valence-band top, and states are counted down to −12 eV. A shell may have gaps between its marks, so its centre is a mean and needn't be a level. Weight in a distant band can pull a mark far out, and the centre too.", "The shares of the highest filled and the lowest empty state are means over any states that are degenerate with them. Those within 0.3 eV can differ, since a flatter band nearby can outweigh that state.", "The rest of the states lies in shells that aren't named, such as most elements' outer s, or in no orbital, as between the atoms. Most metals' empty p shells aren't projected on, so their neighbours' counts and shares take in part of that weight.", "These states are calculated without spin–orbit coupling, which would split Au 5d and Se 4p.", "The remaining notes are on the crystal's structure and ground state.", "In our tests on compounds of Rh, Ir, Pd, Pt or Au with oxygen or a halogen, the gap in r²SCAN+rVV10 was typically 30 to 50% narrower than HSE06's, which may itself be too wide."], "structure": {"cell": {"a": 6.911, "b": 11.419, "c": 3.977}, "sites": [["Au", "4c", 0.1927, 0.0645, 0], ["Se", "4c", 0.1059, 0.3271, 0.2644], ["O", "2a", 0, 0, 0.6879], ["O", "4c", 0.0324, 0.2107, 0.0148], ["O", "4c", 0.1223, 0.6247, 0.3614], ["O", "4c", 0.1587, 0.4173, 0.9298]], "relaxed_in": "r²SCAN+rVV10", "starting_structure": "a calculated one from the Materials Project"}, "values": {"filled_shells": {"Au 5d": {"electrons_per_atom": 8.8, "centre_eV": -3.68, "lower_mark_eV": -6.6, "upper_mark_eV": -1.1}, "Se 4p": {"electrons_per_atom": 2.1, "centre_eV": -5.33, "lower_mark_eV": -7.5, "upper_mark_eV": -1.6}, "O 2p": {"electrons_per_atom": 4.8, "centre_eV": -3.39, "lower_mark_eV": -7.2, "upper_mark_eV": -0.7}}, "shares_within_0.3_eV_of_the_valence_band_top_percent": {"O 2p": 77, "Au 5d": 21, "Se 4p": 1, "the rest": 2}, "shares_within_0.3_eV_of_the_conduction_band_bottom_percent": {"O 2p": 45, "Au 5d": 40, "Se 4p": 4, "the rest": 12}, "shares_of_the_highest_filled_state_percent": {"O 2p": 76, "Au 5d": 22, "the rest": 2}, "shares_of_the_lowest_empty_state_percent": {"O 2p": 43, "Au 5d": 40, "Se 4p": 3, "the rest": 13}}, "ground_state": {"method": "r²SCAN+rVV10", "program": "our DFT code", "energy_above_hull_meV_per_atom": 5, "magnetic_order": "none"}, "run_times": {"this_property": ["Our DFT code, r²SCAN+rVV10 single point with density of states (22 atoms, 84 k-points, 560-point k-mesh for the density of states): 65 s on 16 vCPUs (AMD EPYC)."]}}